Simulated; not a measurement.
{"formula": "Ta2O3(TeO3)2", "space_group": "P2_1/c", "property": "electric field gradients and quadrupole couplings", "method": {"name": "r²SCAN", "program": "dft", "known_error": "In our tests on 74 crystals, 83 quadrupole couplings of various elements lay typically 10% from the measured ones, and within 25% four times in five, though small ones can be far off."}, "notes": ["The gradients are for atoms at rest. Vzz is the tensor's principal value of largest size. A coupling is the size of eQVzz/h, for the isotope's tabulated quadrupole moment Q (Stone, IAEA, INDC(NDS)-0833, 2021). A site's number counts its element's sites in the structure's order.", "Spin–orbit coupling is left out, which can move the gradients at and beside Ta and Te. In our tests it moved some heavy elements' by next to nothing, and Bi's in Bi₂Se₃ by over half.", "The remaining notes are on the crystal's structure and ground state.", "In a wide-gap oxide of Ti, V, Nb, Ta, Mo or W, the gap in r²SCAN is typically 0 to 15% below the measured edge of absorption, by our tests."], "caution": "Some of these results are doubtful; see the notes after them.", "values": {"sites": {"Ta1": {"Vzz_1e21_V_per_m2": 7.71, "asymmetry": 0.72, "isotope": "181Ta", "quadrupole_coupling_size_MHz": 591, "highest_NQR_line_MHz": 120}, "Ta2": {"Vzz_1e21_V_per_m2": 15.0, "asymmetry": 0.85, "isotope": "181Ta", "quadrupole_coupling_size_MHz": 1151, "highest_NQR_line_MHz": 227}, "Te1": {"Vzz_1e21_V_per_m2": -44.7, "asymmetry": 0.15}, "Te2": {"Vzz_1e21_V_per_m2": -48.0, "asymmetry": 0.13}, "O1": {"Vzz_1e21_V_per_m2": 1.6, "asymmetry": 0.11, "Vzz_axis": "towards a neighbouring Ta", "isotope": "17O", "quadrupole_coupling_size_MHz": 0.99, "highest_NQR_line_MHz": 0.296}, "O2": {"Vzz_1e21_V_per_m2": 2.43, "asymmetry": 0.31, "Vzz_axis": "at 14° to its shortest bond (to Ta)", "isotope": "17O", "quadrupole_coupling_size_MHz": 1.51, "highest_NQR_line_MHz": 0.443}, "O3": {"Vzz_1e21_V_per_m2": 10.8, "asymmetry": 0.1, "Vzz_axis": "towards a neighbouring Te", "isotope": "17O", "quadrupole_coupling_size_MHz": 6.68, "highest_NQR_line_MHz": 2.0}, "O4": {"Vzz_1e21_V_per_m2": 11.6, "asymmetry": 0.14, "Vzz_axis": "towards a neighbouring Te", "isotope": "17O", "quadrupole_coupling_size_MHz": 7.19, "highest_NQR_line_MHz": 2.15}, "O5": {"Vzz_1e21_V_per_m2": 2.18, "asymmetry": 0.95, "Vzz_axis": "towards a neighbouring Ta", "isotope": "17O", "quadrupole_coupling_size_MHz": 1.35, "highest_NQR_line_MHz": 0.36}, "O6": {"Vzz_1e21_V_per_m2": 1.45, "asymmetry": 0.63, "Vzz_axis": "towards a neighbouring Ta", "isotope": "17O", "quadrupole_coupling_size_MHz": 0.895, "highest_NQR_line_MHz": 0.252}, "O7": {"Vzz_1e21_V_per_m2": 10.4, "asymmetry": 0.45, "Vzz_axis": "towards a neighbouring Te", "isotope": "17O", "quadrupole_coupling_size_MHz": 6.44, "highest_NQR_line_MHz": 1.86}, "O8": {"Vzz_1e21_V_per_m2": 10.5, "asymmetry": 0.0, "Vzz_axis": "towards a neighbouring Te", "isotope": "17O", "quadrupole_coupling_size_MHz": 6.51, "highest_NQR_line_MHz": 1.95}, "O9": {"Vzz_1e21_V_per_m2": 10.5, "asymmetry": 0.24, "Vzz_axis": "towards a neighbouring Te", "isotope": "17O", "quadrupole_coupling_size_MHz": 6.47, "highest_NQR_line_MHz": 1.92}, "O10": {"Vzz_1e21_V_per_m2": 10.7, "asymmetry": 0.22, "Vzz_axis": "towards a neighbouring Te", "isotope": "17O", "quadrupole_coupling_size_MHz": 6.65, "highest_NQR_line_MHz": 1.98}}}, "structure": {"cell": {"a": 7.155, "b": 7.557, "c": 14.731, "beta": 102.78}, "sites": [["Ta", "4e", 0.0538, 0.2011, 0.9329], ["Ta", "4e", 0.3671, 0.0042, 0.5986], ["Te", "4e", 0.1292, 0.6367, 0.8162], ["Te", "4e", 0.461, 0.064, 0.8338], ["O", "2a", 0, 0, 0], ["O", "2d", 0.5, 0, 0.5], ["O", "4e", 0.0946, 0.5923, 0.6886], ["O", "4e", 0.1142, 0.0977, 0.3531], ["O", "4e", 0.1751, 0.6705, 0.0526], ["O", "4e", 0.2076, 0.196, 0.5439], ["O", "4e", 0.2771, 0.0487, 0.7202], ["O", "4e", 0.2845, 0.065, 0.9104], ["O", "4e", 0.3986, 0.657, 0.8327], ["O", "4e", 0.4803, 0.1914, 0.3284]], "relaxed_in": "r²SCAN", "starting_structure": "a measured one from the Crystallography Open Database"}, "ground_state": {"method": "r²SCAN", "program": "dft", "energy_above_hull_meV_per_atom": 0, "magnetic_order": "none"}, "notes_on_the_results": {"notes": ["By Löwdin's projections, O10's p orbital along the axis of Vzz holds 1.48 electrons, and the two across it 1.78 each on average; O3's p orbital along the axis of Vzz holds 1.48 electrons, and the two across it 1.78 each on average; O4's p orbital along the axis of Vzz holds 1.48 electrons, and the two across it 1.79 each on average. These counts move charge from anions to cations, so they compare only between sites with like neighbours, and to about 0.03 electron. In our tests such counts followed large changes of a gradient, but not always those of about 10%.", "Where the asymmetry is near 1, Vzz's sign and axis say little."]}, "run_times": {"this_property": ["r²SCAN single point with electric field gradients (52 atoms, 48 k-points): 27 s on 16 vCPUs (AMD EPYC).", "r²SCAN single point (52 atoms, 48 k-points): 70 s on 16 vCPUs (AMD EPYC).", "Together these used 26 vCPU-minutes."]}}